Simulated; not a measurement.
{"formula": "YMnRhSi2", "space_group": "I-4m2", "property": "orbital make-up of the electronic states", "method": {"name": "r²SCAN, with Löwdin's projections of the states", "program": "our DFT code", "known_error": "In our tests on 61 crystals, our DFT code and VASP agreed within 0.05 eV on a centre and 1 point on a share nine times in ten, but another choice of orbitals often changes a share by 10 to 60% of itself, and typically moves a centre by 0.1 eV, or by 0.3 for an early metal's d and 0.7 for a metal's p."}, "notes": ["Our DFT code projects the states on free atoms' orbitals, made orthogonal by Löwdin's method, and our own script averages over energy, so counts and shares are approximate.", "A shell's centre is the mean energy of the middle 80% of its filled states, over all its element's atoms, and its marks are the means around their 10% and 90% points. Its count includes its share of the bonds, so a formally empty shell has one too.", "Energies are from the Fermi level, and states are counted down to −12 eV, or −17 for Y 4d and Si 3p. A shell may have gaps between its marks, so its centre is a mean and needn't be a level. Weight in a distant band can pull a mark far out, and the centre too.", "Densities of states are of both spins, and are converged to about 5%, except beside narrow peaks and in dips. Those at the Fermi level are averaged over about 0.1 eV, so beside a steep edge they take in its tail.", "The rest of the states lies in shells that aren't named, such as most elements' outer s, or in no orbital, as between the atoms. Most metals' empty p shells aren't projected on, so their neighbours' counts and shares take in part of that weight.", "The d shell of Y is wide enough to take in part of the neighbours' states, so its weight in the filled states and at the Fermi level can be too high.", "The remaining notes are on the crystal's structure and ground state.", "r²SCAN can give a metal moments that are too large, or that the real one lacks, and can choose the wrong order."], "caution": "The crystal's structure or ground state is in some doubt; see the notes after the results.", "values": {"filled_shells": {"Y 4d": {"electrons_per_atom": 2.2, "centre_eV": -2.81, "lower_mark_eV": -7.9, "upper_mark_eV": -0.5}, "Mn 3d": {"electrons_per_atom": 5.7, "centre_eV": -2.96, "lower_mark_eV": -4.8, "upper_mark_eV": -1.1}, "Rh 4d": {"electrons_per_atom": 8.4, "centre_eV": -3.23, "lower_mark_eV": -5.2, "upper_mark_eV": -1.3}, "Si 3p": {"electrons_per_atom": 3.0, "centre_eV": -3.63, "lower_mark_eV": -6.4, "upper_mark_eV": -1.1}}, "states_at_the_fermi_level_per_eV_per_atom": 0.34, "mean_states_per_eV_per_atom_in_ranges_from_the_fermi_level": {"−1.5 to 0 eV": 0.52, "−0.3 to 0 eV": 0.28, "0 to 0.3 eV": 0.36, "0 to 1.5 eV": 0.57}, "shares_at_the_fermi_level_percent": {"Mn 3d": 25, "Y 4d": 23, "Rh 4d": 22, "Si 3p": 21, "the rest": 8}, "states_at_the_fermi_level_per_eV_per_atom_of_its_element": {"Y 4d": 0.4, "Mn 3d": 0.43, "Rh 4d": 0.37, "Si 3p": 0.18}}, "structure": {"cell": {"a": 3.975, "c": 10.369}, "sites": [["Y", "2a", 0, 0, 0], ["Mn", "2c", 0, 0.5, 0.25], ["Rh", "2d", 0, 0.5, 0.75], ["Si", "4e", 0, 0, 0.3845]], "relaxed_in": "r²SCAN", "starting_structure": "a calculated one, made by putting other elements into a structure from the Materials Project or the Crystallography Open Database and relaxing it with the learned potential PET-OMat"}, "ground_state": {"method": "r²SCAN", "program": "our DFT code", "energy_above_hull_meV_per_atom": 0, "magnetic_order": "antiferromagnetic"}, "notes_on_the_results": {"notes": ["Within 1.5 eV of the Fermi level the density of states, per eV and atom and averaged over about 0.1 eV, is highest (0.83) at +1.30 eV. Within 1.5 eV of the Fermi level it is lowest (0.25) at −0.20 eV.", "The remaining notes are on the crystal's structure and ground state.", "In its magnetic order, a distortion shifts atoms by up to 0.01 Å, which is averaged out in the structure that is given."]}, "run_times": {"this_property": ["Our DFT code, r²SCAN single point with density of states (10 atoms, 500 k-points, 2,916-point k-mesh for the density of states, spin-polarised): 98 s on 16 vCPUs (AMD EPYC)."]}}